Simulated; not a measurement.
{"material": "amorphous Si₀.₆La₀.₄O₁.₈ on Ge", "family": "amorphous insulators on silicon, germanium and other cubic channels", "design": {"channel": "Ge", "host": "Si", "guest": "La", "share": 0.4, "nitrogen": 0}, "what": "one periodic stack of amorphous Si₀.₆La₀.₄O₁.₈ and Ge(001), with two interfaces", "formula": "La18Ge88O97Si27", "method": "A stack is periodic, with two abrupt interfaces on Ge(001), and has no native oxide, interlayer, hydrogen or fixed charge. The insulator has just enough extra anions to take the electrons of the faces' cut bonds. The insulator was melted and quenched between the faces by the learned potential PET-MAD, with every mass set to 25 u, under restraints that keep the channel whole, its back bonds free of anions, the anions apart and the film unpolarised. Then r²SCAN relaxed it for up to about eight steps at one k-point, with the channel's inner planes held, and lined up the two sides by the potentials at their atoms. The insulator's edges are medians over 6 cells of the glass alone, which PET-MAD quenched and r²SCAN relaxed. They are from PBE0 with 1/ε∞ of exact exchange, in one snapshot of PET-MAD's zero-point and 300 K vibrations. The channel's edges are HSE06's at r²SCAN's lattice, with the valence edge raised as spin–orbit coupling raises r²SCAN's. The code is our DFT code, but for the channel's lattice and spin–orbit shift and the glass's ε∞, which are VASP's.", "check_against_measurements": {"summary": "This method failed its check, against internal photoemission from one group on 12 channels and photoemission from seven groups on silicon. Between channels, a change in the insulator's conduction edge over the channel's valence edge was 0.68 eV off (root mean square), where 0.5 was allowed and predicting no change gives 0.70. A change of insulator was 0.69 eV off for electrons, against 0.64, and 0.87 for holes, against 0.92. Without silica, both were about twice as far off as predicting no change. Against internal photoemission, the conduction edges of insulators other than silica lay 0.5 eV too low on silicon, on average, and 0.5 eV too high on germanium. Barriers for holes were 0.7 eV too high on average, and Al₂O₃'s and HfO₂'s on silicon 0.9 to 2.3 eV too high. Nine of the alloy channels weren't compared, SiGe among them. The channel's gap, which the barrier for electrons subtracts, is unchecked, as are the density, the permittivity and the bonds.", "properties": {}}, "caveats": ["The potential feels no long-range field, and it sets where the ions near the interface end up, and so the interface's dipole. Melting eight pairs again in r²SCAN moved their mean barriers by up to 0.7 eV, and the standard errors leave that out.", "A stack has a gap if r²SCAN gives it over 0.3 eV at its one k-point. The others are averaged in, and the mean is unsound if they are the majority.", "By our own rule, a cell is partly crystallised if its cations' strongest Bragg peak is over half a perfect crystal's. Glassy ones have 0.15 to 0.4 of it, and some lie between.", "The hybrid's gaps of these glasses can miss those of real films by about 2 eV either way. Silica's is 9.9 eV against a measured 8.9 (Afanas'ev and Stesmans, 2000)."], "this_stack": {"electron_barrier_ev": 3.324, "hole_barrier_ev": 3.412, "r2scan_gap_at_one_k_point_ev": 0.814}, "mean_of_all_stacks": {"electron_barrier_ev": 3.525, "hole_barrier_ev": 3.211, "percent_with_a_gap": 100.0}, "partly_crystallised": false, "strongest_bragg_peak_of_the_cations": 0.219, "mean_atom_of_the_channel_faces": {"bonds_to_insulator_anions": 2.188, "bonds_to_insulator_cations": 0.0, "bonds_along_the_face": 0.0, "share_with_under_four_bonds": 0.0}, "largest_force_left_ev_angstrom": 0.148, "quench_ps": 14.4, "structure_from_learned_potential": {"lattice_angstrom": [[11.361, 0.0, 0.0], [0.0, 11.361, 0.0], [0.0, 0.0, 31.696]], "sites_fractional": [["Ge", 0.9703, 0.9665, 0.4514], ["Ge", 0.2753, 0.2884, 0.4534], ["Ge", 0.9766, 0.4841, 0.4493], ["Ge", 0.2715, 0.7571, 0.4495], ["Ge", 0.5362, 0.0481, 0.4479], ["Ge", 0.7744, 0.2511, 0.4529], ["Ge", 0.491, 0.4851, 0.4483], ["Ge", 0.7723, 0.7498, 0.4408], ["Ge", 0.1272, 0.3817, 0.407], ["Ge", 0.3766, 0.1362, 0.407], ["Ge", 0.1263, 0.8739, 0.4079], ["Ge", 0.3791, 0.621, 0.403], ["Ge", 0.64, 0.3712, 0.4067], ["Ge", 0.8785, 0.1175, 0.4049], ["Ge", 0.6257, 0.8825, 0.4063], ["Ge", 0.8829, 0.6161, 0.3972], ["Ge", 0.0051, 0.2495, 0.3615], ["Ge", 0.2504, 0.004, 0.3622], ["Ge", 0.0071, 0.7524, 0.3586], ["Ge", 0.2491, 0.4998, 0.3592], ["Ge", 0.5036, 0.2549, 0.3603], ["Ge", 0.7507, 0.0001, 0.3589], ["Ge", 0.5029, 0.7536, 0.3603], ["Ge", 0.7468, 0.4994, 0.3574], ["Ge", 0.125, 0.125, 0.3136], ["Ge", 0.375, 0.375, 0.3136], ["Ge", 0.125, 0.625, 0.3136], ["Ge", 0.375, 0.875, 0.3136], ["Ge", 0.625, 0.125, 0.3136], ["Ge", 0.875, 0.375, 0.3136], ["Ge", 0.625, 0.625, 0.3136], ["Ge", 0.875, 0.875, 0.3136], ["Ge", 0.0, 0.0, 0.2688], ["Ge", 0.25, 0.25, 0.2688], ["Ge", 0.0, 0.5, 0.2688], ["Ge", 0.25, 0.75, 0.2688], ["Ge", 0.5, 0.0, 0.2688], ["Ge", 0.75, 0.25, 0.2688], ["Ge", 0.5, 0.5, 0.2688], ["Ge", 0.75, 0.75, 0.2688], ["Ge", 0.125, 0.375, 0.224], ["Ge", 0.375, 0.125, 0.224], ["Ge", 0.125, 0.875, 0.224], ["Ge", 0.375, 0.625, 0.224], ["Ge", 0.625, 0.375, 0.224], ["Ge", 0.875, 0.125, 0.224], ["Ge", 0.625, 0.875, 0.224], ["Ge", 0.875, 0.625, 0.224], ["Ge", 0.0, 0.25, 0.1792], ["Ge", 0.25, 0.0, 0.1792], ["Ge", 0.0, 0.75, 0.1792], ["Ge", 0.25, 0.5, 0.1792], ["Ge", 0.5, 0.25, 0.1792], ["Ge", 0.75, 0.0, 0.1792], ["Ge", 0.5, 0.75, 0.1792], ["Ge", 0.75, 0.5, 0.1792], ["Ge", 0.125, 0.125, 0.1344], ["Ge", 0.375, 0.375, 0.1344], ["Ge", 0.125, 0.625, 0.1344], ["Ge", 0.375, 0.875, 0.1344], ["Ge", 0.625, 0.125, 0.1344], ["Ge", 0.875, 0.375, 0.1344], ["Ge", 0.625, 0.625, 0.1344], ["Ge", 0.875, 0.875, 0.1344], ["Ge", 0.9988, 0.9966, 0.0885], ["Ge", 0.2572, 0.2471, 0.0908], ["Ge", 0.0013, 0.4991, 0.0881], ["Ge", 0.2512, 0.7447, 0.0903], ["Ge", 0.4944, 0.0089, 0.0926], ["Ge", 0.7576, 0.2438, 0.0875], ["Ge", 0.501, 0.4977, 0.0855], ["Ge", 0.7551, 0.7439, 0.0891], ["Ge", 0.1333, 0.3692, 0.0458], ["Ge", 0.4002, 0.1495, 0.0453], ["Ge", 0.1253, 0.8667, 0.0467], ["Ge", 0.3756, 0.6322, 0.0409], ["Ge", 0.6336, 0.3646, 0.0413], ["Ge", 0.8837, 0.1202, 0.0391], ["Ge", 0.6192, 0.8779, 0.0534], ["Ge", 0.8981, 0.6393, 0.0417], ["Ge", 0.0546, 0.2138, 0.9979], ["Ge", 0.2587, 0.0111, 0.0165], ["Ge", 0.0543, 0.7344, 0.9848], ["Ge", 0.2431, 0.5043, 0.9985], ["Ge", 0.5849, 0.224, 0.9815], ["Ge", 0.736, 0.9902, 0.0046], ["Ge", 0.4631, 0.8101, 0.0065], ["Ge", 0.7679, 0.5034, 0.0041], ["O", 0.4765, 0.2597, 0.6269], ["Si", 0.5347, 0.2887, 0.6724], ["Si", 0.2167, 0.2645, 0.5529], ["O", 0.2136, 0.2394, 0.5021], ["O", 0.7538, 0.5896, 0.7025], ["Si", 0.1243, 0.2448, 0.9032], ["La", 0.5207, 0.484, 0.8346], ["La", 0.6082, 0.9927, 0.7324], ["O", 0.952, 0.1584, 0.7966], ["O", 0.7795, 0.2184, 0.511], ["O", 0.5329, 0.8463, 0.7895], ["O", 0.4653, 0.9592, 0.6223], ["O", 0.9204, 0.5372, 0.7707], ["O", 0.3418, 0.3295, 0.5643], ["O", 0.3174, 0.4284, 0.9558], ["Si", 0.7653, 0.3723, 0.9201], ["O", 0.6474, 0.6969, 0.6436], ["La", 0.8399, 0.1123, 0.8623], ["Si", 0.4205, 0.3591, 0.7498], ["O", 0.3446, 0.0682, 0.6868], ["O", 0.4341, 0.037, 0.7633], ["O", 0.5322, 0.6356, 0.9026], ["La", 0.9273, 0.7082, 0.5366], ["O", 0.5056, 0.871, 0.8817], ["Si", 0.6573, 0.6924, 0.6946], ["Si", 0.8761, 0.0782, 0.7626], ["O", 0.261, 0.2287, 0.9163], ["O", 0.4422, 0.3692, 0.6991], ["O", 0.3015, 0.6506, 0.6826], ["Si", 0.1735, 0.0343, 0.86], ["O", 0.006, 0.21, 0.6763], ["O", 0.5002, 0.0174, 0.5018], ["Si", 0.4719, 0.7654, 0.9128], ["O", 0.6617, 0.5891, 0.9748], ["O", 0.7836, 0.0006, 0.7923], ["Si", 0.8404, 0.8155, 0.9283], ["O", 0.8513, 0.3159, 0.8861], ["O", 0.9152, 0.5711, 0.8551], ["O", 0.7198, 0.4393, 0.5254], ["O", 0.7889, 0.2969, 0.5881], ["O", 0.0988, 0.7413, 0.7858], ["La", 0.6142, 0.8435, 0.5939], ["Si", 0.4784, 0.3308, 0.5832], ["Si", 0.3313, 0.0981, 0.7378], ["O", 0.1367, 0.8316, 0.9505], ["O", 0.1089, 0.3455, 0.8679], ["O", 0.5752, 0.2709, 0.5518], ["O", 0.5363, 0.5583, 0.4982], ["O", 0.4543, 0.2226, 0.9499], ["O", 0.8526, 0.9091, 0.8903], ["O", 0.883, 0.3933, 0.6812], ["Si", 0.2152, 0.8189, 0.9093], ["O", 0.0958, 0.8094, 0.562], ["O", 0.0067, 0.5733, 0.4926], ["O", 0.8309, 0.8516, 0.584], ["O", 0.7198, 0.5168, 0.8087], ["O", 0.6803, 0.2752, 0.9396], ["O", 0.8782, 0.8405, 0.4697], ["O", 0.747, 0.6503, 0.4851], ["Si", 0.3718, 0.9464, 0.6587], ["O", 0.9639, 0.86, 0.6557], ["Si", 0.2303, 0.8062, 0.5465], ["O", 0.8209, 0.7278, 0.8028], ["O", 0.0529, 0.6608, 0.6988], ["La", 0.9141, 0.7671, 0.7342], ["O", 0.0482, 0.2827, 0.9453], ["O", 0.5022, 0.8012, 0.5337], ["O", 0.2421, 0.7131, 0.5043], ["O", 0.8997, 0.3557, 0.4648], ["Si", 0.4037, 0.7169, 0.7075], ["O", 0.5291, 0.6497, 0.7125], ["O", 0.2389, 0.8997, 0.6506], ["O", 0.955, 0.5391, 0.5921], ["O", 0.1284, 0.5915, 0.9711], ["O", 0.5815, 0.1667, 0.6921], ["O", 0.7468, 0.9745, 0.6472], ["Si", 0.4131, 0.7733, 0.7984], ["Si", 0.3681, 0.3212, 0.9268], ["Si", 0.6694, 0.5727, 0.5186], ["O", 0.1706, 0.153, 0.5779], ["O", 0.1552, 0.0986, 0.9853], ["Si", 0.8693, 0.9277, 0.6251], ["O", 0.333, 0.7435, 0.9179], ["O", 0.1907, 0.0813, 0.7459], ["Si", 0.0766, 0.4623, 0.5952], ["O", 0.9504, 0.988, 0.7332], ["O", 0.51, 0.4682, 0.5887], ["O", 0.3592, 0.9172, 0.987], ["O", 0.3077, 0.7417, 0.5828], ["La", 0.7524, 0.5131, 0.6253], ["O", 0.6279, 0.1694, 0.4524], ["O", 0.5353, 0.7909, 0.9578], ["O", 0.6905, 0.4853, 0.9006], ["O", 0.0035, 0.0253, 0.5003], ["O", 0.935, 0.0541, 0.6138], ["O", 0.8056, 0.8843, 0.9714], ["O", 0.942, 0.7186, 0.9426], ["La", 0.9755, 0.1544, 0.5507], ["O", 0.6966, 0.6388, 0.5625], ["O", 0.6562, 0.3653, 0.6674], ["O", 0.2487, 0.9554, 0.8946], ["La", 0.1421, 0.2498, 0.7877], ["Si", 0.7136, 0.3052, 0.5444], ["O", 0.1466, 0.7529, 0.8702], ["La", 0.6881, 0.8509, 0.8378], ["O", 0.1007, 0.3573, 0.5599], ["La", 0.7549, 0.4129, 0.7426], ["O", 0.5486, 0.3605, 0.7724], ["O", 0.3928, 0.8539, 0.46], ["Si", 0.4259, 0.8968, 0.5087], ["O", 0.3497, 0.7239, 0.755], ["La", 0.0123, 0.5028, 0.906], ["La", 0.3623, 0.5688, 0.5511], ["O", 0.3724, 0.4043, 0.4738], ["Si", 0.8463, 0.5878, 0.8107], ["O", 0.2635, 0.1213, 0.8371], ["La", 0.1437, 0.7177, 0.6362], ["O", 0.3347, 0.4499, 0.774], ["O", 0.8456, 0.4383, 0.9576], ["O", 0.2994, 0.8444, 0.8181], ["O", 0.1869, 0.5491, 0.5899], ["O", 0.3397, 0.2381, 0.752], ["Si", 0.1583, 0.8144, 0.8226], ["O", 0.7051, 0.8106, 0.7168], ["O", 0.0911, 0.3745, 0.7272], ["Si", 0.0196, 0.3509, 0.6834], ["O", 0.0882, 0.4066, 0.6427], ["O", 0.4318, 0.3571, 0.8839], ["O", 0.4357, 0.8523, 0.6929], ["La", 0.7912, 0.1847, 0.6576], ["O", 0.0986, 0.9455, 0.8304], ["O", 0.4437, 0.6614, 0.8268], ["La", 0.4587, 0.0756, 0.878], ["O", 0.7386, 0.7224, 0.9095], ["O", 0.7936, 0.1655, 0.7342], ["O", 0.6426, 0.069, 0.8607], ["O", 0.0747, 0.1173, 0.885], ["Si", 0.6591, 0.6097, 0.9245], ["La", 0.1716, 0.5757, 0.7448], ["O", 0.2976, 0.9244, 0.5309], ["O", 0.6286, 0.0736, 0.9756], ["La", 0.0936, 0.0322, 0.6775]]}, "structure_after_r2scan": {"lattice_angstrom": [[11.361, 0.0, 0.0], [0.0, 11.361, 0.0], [0.0, 0.0, 31.696]], "sites_fractional": [["Ge", 0.9664, 0.9664, 0.4481], ["Ge", 0.2679, 0.2849, 0.4517], ["Ge", 0.9711, 0.4826, 0.4473], ["Ge", 0.2639, 0.7525, 0.447], ["Ge", 0.5324, 0.0415, 0.4468], ["Ge", 0.7672, 0.2488, 0.4508], ["Ge", 0.4825, 0.4824, 0.4459], ["Ge", 0.768, 0.7516, 0.4367], ["Ge", 0.1232, 0.3805, 0.4059], ["Ge", 0.3721, 0.1323, 0.4075], ["Ge", 0.1226, 0.8718, 0.4066], ["Ge", 0.3728, 0.6182, 0.4015], ["Ge", 0.6353, 0.3721, 0.4069], ["Ge", 0.8732, 0.1163, 0.4035], ["Ge", 0.6211, 0.8809, 0.4046], ["Ge", 0.8787, 0.6144, 0.3958], ["Ge", 0.0022, 0.2477, 0.3604], ["Ge", 0.2493, 0.0019, 0.3612], ["Ge", 0.0047, 0.7502, 0.3575], ["Ge", 0.2458, 0.4962, 0.3575], ["Ge", 0.5008, 0.2529, 0.3604], ["Ge", 0.7483, 0.998, 0.3575], ["Ge", 0.4995, 0.751, 0.3593], ["Ge", 0.7433, 0.4965, 0.3563], ["Ge", 0.125, 0.125, 0.3136], ["Ge", 0.375, 0.375, 0.3136], ["Ge", 0.125, 0.625, 0.3136], ["Ge", 0.375, 0.875, 0.3136], ["Ge", 0.625, 0.125, 0.3136], ["Ge", 0.875, 0.375, 0.3136], ["Ge", 0.625, 0.625, 0.3136], ["Ge", 0.875, 0.875, 0.3136], ["Ge", 0.0, 0.0, 0.2688], ["Ge", 0.25, 0.25, 0.2688], ["Ge", 0.0, 0.5, 0.2688], ["Ge", 0.25, 0.75, 0.2688], ["Ge", 0.5, 0.0, 0.2688], ["Ge", 0.75, 0.25, 0.2688], ["Ge", 0.5, 0.5, 0.2688], ["Ge", 0.75, 0.75, 0.2688], ["Ge", 0.125, 0.375, 0.224], ["Ge", 0.375, 0.125, 0.224], ["Ge", 0.125, 0.875, 0.224], ["Ge", 0.375, 0.625, 0.224], ["Ge", 0.625, 0.375, 0.224], ["Ge", 0.875, 0.125, 0.224], ["Ge", 0.625, 0.875, 0.224], ["Ge", 0.875, 0.625, 0.224], ["Ge", 0.0, 0.25, 0.1792], ["Ge", 0.25, 0.0, 0.1792], ["Ge", 0.0, 0.75, 0.1792], ["Ge", 0.25, 0.5, 0.1792], ["Ge", 0.5, 0.25, 0.1792], ["Ge", 0.75, 0.0, 0.1792], ["Ge", 0.5, 0.75, 0.1792], ["Ge", 0.75, 0.5, 0.1792], ["Ge", 0.125, 0.125, 0.1344], ["Ge", 0.375, 0.375, 0.1344], ["Ge", 0.125, 0.625, 0.1344], ["Ge", 0.375, 0.875, 0.1344], ["Ge", 0.625, 0.125, 0.1344], ["Ge", 0.875, 0.375, 0.1344], ["Ge", 0.625, 0.625, 0.1344], ["Ge", 0.875, 0.875, 0.1344], ["Ge", 0.9951, 0.9991, 0.0886], ["Ge", 0.2558, 0.2511, 0.09], ["Ge", 0.9986, 0.5012, 0.0878], ["Ge", 0.247, 0.7483, 0.09], ["Ge", 0.4942, 0.0086, 0.0926], ["Ge", 0.7536, 0.2489, 0.0877], ["Ge", 0.4969, 0.5016, 0.086], ["Ge", 0.7526, 0.7468, 0.0887], ["Ge", 0.1308, 0.3739, 0.0443], ["Ge", 0.3954, 0.1459, 0.0449], ["Ge", 0.1193, 0.8696, 0.046], ["Ge", 0.3697, 0.6357, 0.0398], ["Ge", 0.6274, 0.3715, 0.042], ["Ge", 0.8785, 0.1246, 0.0393], ["Ge", 0.6168, 0.8799, 0.0513], ["Ge", 0.8917, 0.6395, 0.0403], ["Ge", 0.0483, 0.2185, 0.9981], ["Ge", 0.2503, 0.014, 0.0163], ["Ge", 0.04, 0.7394, 0.9848], ["Ge", 0.234, 0.5124, 0.9965], ["Ge", 0.5575, 0.2294, 0.986], ["Ge", 0.7274, 0.0016, 0.0036], ["Ge", 0.4557, 0.8152, 0.0056], ["Ge", 0.754, 0.5118, 0.0038], ["O", 0.4681, 0.2599, 0.6231], ["Si", 0.5141, 0.2887, 0.6706], ["Si", 0.2062, 0.2753, 0.552], ["O", 0.2004, 0.2495, 0.5011], ["O", 0.7291, 0.597, 0.6963], ["Si", 0.1052, 0.2555, 0.9028], ["La", 0.515, 0.4896, 0.8355], ["La", 0.5802, 0.9923, 0.7308], ["O", 0.9353, 0.1675, 0.7945], ["O", 0.7693, 0.2221, 0.5097], ["O", 0.5159, 0.8414, 0.7888], ["O", 0.4453, 0.9668, 0.6185], ["O", 0.9048, 0.5548, 0.7661], ["O", 0.3304, 0.3425, 0.563], ["O", 0.3116, 0.4401, 0.9537], ["Si", 0.7422, 0.3798, 0.9223], ["O", 0.6206, 0.7075, 0.6381], ["La", 0.829, 0.1218, 0.8596], ["Si", 0.3928, 0.3632, 0.7466], ["O", 0.3239, 0.0757, 0.6828], ["O", 0.3996, 0.017, 0.7583], ["O", 0.5198, 0.6461, 0.9003], ["La", 0.91, 0.7089, 0.5333], ["O", 0.4891, 0.8801, 0.8801], ["Si", 0.6321, 0.6996, 0.6891], ["Si", 0.8554, 0.0978, 0.7588], ["O", 0.2422, 0.2424, 0.9149], ["O", 0.4132, 0.364, 0.6955], ["O", 0.2749, 0.6579, 0.6792], ["Si", 0.1588, 0.044, 0.8589], ["O", 0.9886, 0.2257, 0.6653], ["O", 0.5033, 0.0004, 0.5007], ["Si", 0.4566, 0.7745, 0.9114], ["O", 0.6503, 0.6003, 0.9738], ["O", 0.7603, 0.0151, 0.7859], ["Si", 0.8286, 0.8266, 0.9262], ["O", 0.8203, 0.312, 0.8885], ["O", 0.9031, 0.5809, 0.8511], ["O", 0.7064, 0.4414, 0.5186], ["O", 0.7633, 0.3099, 0.5864], ["O", 0.0768, 0.7514, 0.7854], ["La", 0.5976, 0.8576, 0.5899], ["Si", 0.468, 0.3361, 0.5804], ["Si", 0.3091, 0.0984, 0.7342], ["O", 0.1251, 0.8372, 0.9513], ["O", 0.0849, 0.358, 0.8685], ["O", 0.5581, 0.2768, 0.5462], ["O", 0.5224, 0.5613, 0.495], ["O", 0.432, 0.2249, 0.9506], ["O", 0.8414, 0.9177, 0.8874], ["O", 0.8619, 0.4047, 0.6754], ["Si", 0.1989, 0.8276, 0.9088], ["O", 0.076, 0.819, 0.5555], ["O", 0.9942, 0.5738, 0.4904], ["O", 0.8135, 0.8591, 0.5795], ["O", 0.7087, 0.5216, 0.8063], ["O", 0.6439, 0.3049, 0.9452], ["O", 0.8709, 0.8437, 0.4661], ["O", 0.7343, 0.6531, 0.4804], ["Si", 0.3504, 0.9532, 0.6545], ["O", 0.946, 0.874, 0.6509], ["Si", 0.2117, 0.8139, 0.5421], ["O", 0.7986, 0.7383, 0.8003], ["O", 0.0284, 0.6837, 0.6969], ["La", 0.8912, 0.7881, 0.7319], ["O", 0.0308, 0.286, 0.9458], ["O", 0.4766, 0.7883, 0.5331], ["O", 0.2307, 0.7144, 0.502], ["O", 0.8957, 0.351, 0.4611], ["Si", 0.3785, 0.7223, 0.7041], ["O", 0.5047, 0.6556, 0.7072], ["O", 0.2165, 0.9101, 0.646], ["O", 0.9403, 0.5488, 0.5884], ["O", 0.1166, 0.5971, 0.9699], ["O", 0.5597, 0.1669, 0.6911], ["O", 0.7281, 0.9852, 0.6413], ["Si", 0.3932, 0.7712, 0.7965], ["Si", 0.3545, 0.3272, 0.9258], ["Si", 0.657, 0.5758, 0.514], ["O", 0.1624, 0.1617, 0.5764], ["O", 0.1497, 0.105, 0.9849], ["Si", 0.8514, 0.9386, 0.6197], ["O", 0.3178, 0.752, 0.9162], ["O", 0.167, 0.0973, 0.7407], ["Si", 0.0638, 0.4752, 0.5925], ["O", 0.9253, 0.0097, 0.7268], ["O", 0.5077, 0.4709, 0.5879], ["O", 0.3523, 0.9224, 0.9863], ["O", 0.2845, 0.7582, 0.5811], ["La", 0.729, 0.5169, 0.6216], ["O", 0.6215, 0.1651, 0.4503], ["O", 0.5227, 0.798, 0.9559], ["O", 0.6813, 0.4983, 0.8997], ["O", 0.9958, 0.0335, 0.4957], ["O", 0.9156, 0.0647, 0.6078], ["O", 0.7954, 0.899, 0.9686], ["O", 0.9284, 0.7285, 0.9411], ["La", 0.9695, 0.1622, 0.5459], ["O", 0.6843, 0.6411, 0.5578], ["O", 0.6343, 0.3679, 0.6677], ["O", 0.2313, 0.9643, 0.894], ["La", 0.1331, 0.2634, 0.7846], ["Si", 0.6975, 0.3114, 0.5409], ["O", 0.1273, 0.7621, 0.8703], ["La", 0.6704, 0.8643, 0.8368], ["O", 0.0875, 0.3644, 0.5598], ["La", 0.7381, 0.4237, 0.7385], ["O", 0.5183, 0.3842, 0.7696], ["O", 0.3874, 0.8478, 0.4567], ["Si", 0.414, 0.8893, 0.5056], ["O", 0.3292, 0.7281, 0.7522], ["La", 0.9916, 0.5175, 0.9054], ["La", 0.3614, 0.5895, 0.5537], ["O", 0.368, 0.3974, 0.47], ["Si", 0.8316, 0.5991, 0.8074], ["O", 0.249, 0.1301, 0.8358], ["La", 0.1201, 0.7276, 0.6329], ["O", 0.2857, 0.4392, 0.7666], ["O", 0.8304, 0.4453, 0.9577], ["O", 0.2821, 0.8433, 0.8175], ["O", 0.1734, 0.5619, 0.5854], ["O", 0.3378, 0.2301, 0.7536], ["Si", 0.1401, 0.8215, 0.8222], ["O", 0.681, 0.8175, 0.7116], ["O", 0.0608, 0.3793, 0.7242], ["Si", 0.9989, 0.3634, 0.6782], ["O", 0.0752, 0.4327, 0.642], ["O", 0.4226, 0.3537, 0.8826], ["O", 0.4111, 0.8569, 0.6883], ["La", 0.7731, 0.194, 0.6545], ["O", 0.0846, 0.9548, 0.8292], ["O", 0.4187, 0.6548, 0.8235], ["La", 0.4453, 0.0893, 0.8797], ["O", 0.7244, 0.7351, 0.9081], ["O", 0.7822, 0.1967, 0.7318], ["O", 0.6273, 0.0775, 0.859], ["O", 0.0594, 0.1275, 0.8835], ["Si", 0.6461, 0.6219, 0.9237], ["La", 0.1384, 0.585, 0.7421], ["O", 0.2839, 0.9276, 0.5242], ["O", 0.6229, 0.0881, 0.9746], ["La", 0.0747, 0.0469, 0.6715]]}, "definitions": "The barrier for holes is the channel's valence edge less the insulator's, and that for electrons is the insulator's conduction edge less the channel's. By our own rule, the glass's valence edge passes over one filled level for every 20 anions, which in oxides usually puts it 0.2 to 0.7 eV under the highest, and with nitrogen can put it further. Its conduction edge passes over up to as many empty levels that are spread over fewer than ten atoms.", "run_times": ["r²SCAN and HSE06 on the channel's crystal in our DFT code (8 atoms): 44 s on 16 vCPUs (Intel Xeon).", "melt, quench and vibrations of the glass with PET-MAD, 6 runs (112 atoms): 1,949 to 2,708 s each on 4 vCPUs (AMD EPYC).", "r²SCAN relaxation of the glass in our DFT code, 6 runs (112 atoms): 209 to 543 s each on 16 vCPUs (AMD EPYC).", "levels of the glass in our DFT code, once with HSE06 and twice with dielectric-dependent PBE0, 6 runs (112 atoms): 307 to 638 s each on 16 vCPUs (AMD EPYC).", "melt and quench of the insulator on the channel with PET-MAD, 10 runs (230 atoms): 713 to 1,397 s each on 16 vCPUs (AMD EPYC).", "r²SCAN relaxation of the stack in our DFT code, 10 runs (230 atoms): 295 to 746 s each on 16 vCPUs (AMD EPYC, Intel Xeon)."]}